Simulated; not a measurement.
{"formula": "Na3ScSb2Se6", "space_group": "C2/m", "property": "electric field gradients and quadrupole couplings", "method": {"name": "r²SCAN+rVV10", "program": "dft", "known_error": "In our tests on 74 crystals, 83 quadrupole couplings of various elements lay typically 10% from the measured ones, and within 25% four times in five, though small ones can be far off."}, "notes": ["The gradients are for atoms at rest. Vzz is the tensor's principal value of largest size. A coupling is the size of eQVzz/h, for the isotope's tabulated quadrupole moment Q (Stone, IAEA, INDC(NDS)-0833, 2021). A site's number counts its element's sites in the structure's order.", "Spin–orbit coupling is left out, which can move the gradients at and beside Sb. In our tests it moved some heavy elements' by next to nothing, and Bi's in Bi₂Se₃ by over half.", "The remaining notes are on the crystal's structure and ground state.", "The gap in r²SCAN+rVV10 is typically 20 to 30% too narrow, by our tests."], "values": {"sites": {"Na1": {"Vzz_1e21_V_per_m2": -0.23, "asymmetry": 0.79, "isotope": "23Na", "quadrupole_coupling_size_MHz": 0.577, "highest_NQR_line_MHz": 0.317}, "Na2": {"Vzz_1e21_V_per_m2": -0.168, "asymmetry": 0.1, "isotope": "23Na", "quadrupole_coupling_size_MHz": 0.422, "highest_NQR_line_MHz": 0.211}, "Sc": {"Vzz_1e21_V_per_m2": 0.29, "asymmetry": 0.33, "isotope": "45Sc", "quadrupole_coupling_size_MHz": 1.54, "highest_NQR_line_MHz": 0.327}, "Sb": {"Vzz_1e21_V_per_m2": -0.33, "asymmetry": 0.65, "Vzz_axis": "at 52° to its shortest bond (to Se)", "isotope": "121Sb", "quadrupole_coupling_size_MHz": 4.36, "highest_NQR_line_MHz": 1.22}, "Se1": {"Vzz_1e21_V_per_m2": -13.1, "asymmetry": 0.13}, "Se2": {"Vzz_1e21_V_per_m2": -12.4, "asymmetry": 0.09}}}, "structure": {"cell": {"a": 7.031, "b": 12.184, "c": 7.247, "beta": 108.91}, "sites": [["Na", "2a", 0, 0, 0], ["Na", "4g", 0, 0.3262, 0], ["Sc", "2d", 0, 0.5, 0.5], ["Sb", "4h", 0, 0.1655, 0.5], ["Se", "4i", 0.2571, 0, 0.7303], ["Se", "8j", 0.2361, 0.3402, 0.7286]], "relaxed_in": "r²SCAN+rVV10", "starting_structure": "a calculated one from the Alexandria database"}, "ground_state": {"method": "r²SCAN+rVV10", "program": "dft", "energy_above_hull_meV_per_atom": 16, "magnetic_order": "none"}, "notes_on_the_results": {"notes": ["By Löwdin's projections, Sb's p orbital along the axis of Vzz holds 0.79 electrons, and the two across it 0.78 each on average. These counts move charge from anions to cations, so they compare only between sites with like neighbours, and to about 0.03 electron. In our tests an imbalance of under 0.2 electron followed the gradient poorly."]}, "run_times": {"this_property": ["r²SCAN+rVV10 single point with electric field gradients (12 atoms, 135 k-points): 15 s on 16 vCPUs (Intel Xeon).", "r²SCAN+rVV10 single point (12 atoms, 135 k-points): 19 s on 16 vCPUs (Intel Xeon).", "Together these used 9.1 vCPU-minutes."]}}